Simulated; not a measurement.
{"formula": "C6H14CuN2O5", "space_group": "C2/c", "property": "orbital make-up of the electronic states", "method": {"name": "r²SCAN+rVV10, with Löwdin's projections of the states", "program": "our DFT code", "known_error": "In our tests on 61 crystals, our DFT code and VASP agreed within 0.05 eV on a centre and 1 point on a share nine times in ten, but another choice of orbitals often changes a share by 10 to 60% of itself, and typically moves a centre by 0.1 eV, or by 0.3 for an early metal's d and 0.7 for a metal's p."}, "notes": ["Our DFT code projects the states on free atoms' orbitals, made orthogonal by Löwdin's method, and our own script averages over energy, so counts and shares are approximate.", "A shell's centre is the mean energy of the middle 80% of its filled states, over all its element's atoms, and its marks are the means around their 10% and 90% points. Its count includes its share of the bonds, so a formally empty shell has one too.", "Energies are from the valence-band top, and states are counted down to −12 eV. A shell may have gaps between its marks, so its centre is a mean and needn't be a level. Weight in a distant band can pull a mark far out, and the centre too.", "The shares of the highest filled and the lowest empty state are means over any states that are degenerate with them. Those within 0.3 eV can differ, since a flatter band nearby can outweigh that state.", "The rest of the states lies in shells that aren't named, such as most elements' outer s, or in no orbital, as between the atoms. Most metals' empty p shells aren't projected on, so their neighbours' counts and shares take in part of that weight.", "The remaining notes are on the crystal's structure and ground state.", "r²SCAN binds monovalent Cu in oxides too weakly against divalent Cu and the metal, by about 0.1 eV for each Cu atom in our test against measurement. So it makes Cu₂O unstable against CuO and Cu, though the real one is stable.", "Without a U, the gap in r²SCAN+rVV10 of a compound with moments on an open d shell can be several times too narrow.", "r²SCAN+rVV10 can choose the wrong magnetic order, or give one to a crystal that really has none."], "caution": "Some of these results are doubtful; see the notes after them.", "values": {"filled_shells": {"N 2p": {"electrons_per_atom": 4.1, "centre_eV": -5.95, "lower_mark_eV": -9.1, "upper_mark_eV": -2.2}, "H 1s": {"electrons_per_atom": 0.6, "centre_eV": -6.19, "lower_mark_eV": -10.5, "upper_mark_eV": -3.6}, "Cu 3d": {"electrons_per_atom": 9.3, "centre_eV": -1.97, "lower_mark_eV": -4.3, "upper_mark_eV": -0.6}, "C 2p": {"electrons_per_atom": 2.6, "centre_eV": -5.75, "lower_mark_eV": -9.4, "upper_mark_eV": -3.0}, "O 2p": {"electrons_per_atom": 4.8, "centre_eV": -4.26, "lower_mark_eV": -8.3, "upper_mark_eV": -1.6}}, "shares_within_0.3_eV_of_the_valence_band_top_percent": {"Cu 3d": 44, "O 2p": 29, "N 2p": 19, "C 2p": 2, "H 1s": 1, "the rest": 6}, "shares_within_0.3_eV_of_the_conduction_band_bottom_percent": {"Cu 3d": 60, "O 2p": 16, "N 2p": 15, "C 2p": 2, "H 1s": 1, "the rest": 6}, "shares_of_the_highest_filled_state_percent": {"Cu 3d": 34, "O 2p": 30, "N 2p": 27, "C 2p": 2, "H 1s": 1, "the rest": 6}, "shares_of_the_lowest_empty_state_percent": {"Cu 3d": 61, "O 2p": 16, "N 2p": 15, "C 2p": 2, "H 1s": 1, "the rest": 7}}, "structure": {"cell": {"a": 11.906, "b": 9.45, "c": 8.599, "beta": 108.93}, "sites": [["N", "8f", 0.1485, 0.0908, 0.4935], ["H", "8f", 0.0685, 0.2119, 0.7702], ["H", "8f", 0.0697, 0.4502, 0.8869], ["H", "8f", 0.1179, 0.4053, 0.2932], ["H", "8f", 0.1154, 0.3917, 0.4983], ["H", "8f", 0.1348, 0.1358, 0.3807], ["H", "8f", 0.174, 0.1675, 0.5821], ["H", "8f", 0.2288, 0.0751, 0.9101], ["Cu", "4a", 0, 0, 0], ["C", "8f", 0.1329, 0.4626, 0.4087], ["C", "8f", 0.2155, 0.1305, 0.1398], ["C", "8f", 0.2412, 0.0194, 0.0261], ["O", "4e", 0, 0.851, 0.25], ["O", "8f", 0.1092, 0.1371, 0.1436], ["O", "8f", 0.2041, 0.2896, 0.7776]], "relaxed_in": "r²SCAN+rVV10", "starting_structure": "a measured one from the Crystallography Open Database"}, "ground_state": {"method": "r²SCAN+rVV10", "program": "our DFT code", "energy_above_hull_meV_per_atom": 103, "magnetic_order": "antiferromagnetic", "kind_of_order_is_decided_in_this_method": false}, "notes_on_the_results": {"notes": ["What a shell has below the lowest energy that is counted, as in the 2s bands of N, O and F, is left out, so its count can be short. That limit may run through a band here, so the marks and centres of H 1s may depend on it.", "The remaining notes are on the crystal's structure and ground state.", "The magnetic order is undecided, since the lowest states are too close to rank with confidence.", "The gap depends on the order: in r²SCAN+rVV10 and on the same k-points, another state, with a net moment of 1.0 μB per formula unit, has a gap that is 0.08 eV narrower."]}, "run_times": {"this_property": ["Our DFT code, r²SCAN+rVV10 single point with density of states (56 atoms, 48 k-points, 448-point k-mesh for the density of states, spin-polarised): 6.0 min on 16 vCPUs (AMD EPYC)."]}}